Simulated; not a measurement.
{"formula": "C10H10N8O6S", "space_group": "C2/c", "property": "refractive index and optical absorption", "method": {"name": "r²SCAN+rVV10 by independent particles, moved to HSE06's gap, without excitons, local fields, phonons or spin–orbit coupling", "program": "dft", "known_error": "In our tests on three crystals of molecules or rare-gas atoms the refractive index was 6 to 9% too high, partly because their relaxed cells are denser than the measured ones."}, "notes": ["Local fields, which are strong in a molecule or a molecular ion, would lower the index most along its bonds, and can halve the birefringence, though they hardly changed a carbonate's.", "The onsets rest on HSE06's gap, which is too narrow in such crystals, and leave out excitons, which lower a real edge and so take back much of that error, or reverse it. In our two tests, that gap lay 0.3 and 0.4 eV above the measured edge of absorption.", "The remaining notes are on the crystal's structure and ground state.", "In a crystal of molecules, the gap in r²SCAN+rVV10 was typically 35 to 45% narrower than by G₀W₀ in our tests."], "structure": {"cell": {"a": 11.933, "b": 9.962, "c": 11.058, "beta": 102.8}, "sites": [["C", "8f", 0.132, 0.1063, 0.352], ["C", "8f", 0.1347, 0.3213, 0.3051], ["C", "8f", 0.1386, 0.4199, 0.1179], ["C", "8f", 0.1451, 0.192, 0.2565], ["C", "8f", 0.1568, 0.1753, 0.1309], ["H", "8f", 0.1007, 0.1573, 0.5288], ["H", "8f", 0.1221, 0.4683, 0.7699], ["H", "8f", 0.1271, -0.0013, 0.3581], ["H", "8f", 0.1322, 0.5082, 0.0586], ["H", "8f", 0.1402, 0.299, 0.9724], ["O", "8f", 0.0461, 0.1565, 0.6633], ["O", "8f", 0.0928, 0.3294, 0.8214], ["O", "8f", 0.1703, 0.0734, 0.0753], ["N", "8f", 0.1171, 0.1854, 0.4446], ["N", "8f", 0.1179, 0.3186, 0.4195], ["N", "8f", 0.1348, 0.435, 0.235], ["N", "8f", 0.1496, 0.3008, 0.0684], ["S", "4e", 0, 0.7607, 0.25]], "relaxed_in": "r²SCAN+rVV10", "starting_structure": "a measured one from the Crystallography Open Database"}, "values": {"refractive_index_at_long_wavelengths": 1.8, "electronic_permittivity": 3.23, "refractive_index_at_589_nm": 1.84, "refractive_index_at_589_nm_by_polarisation": {"nearly perpendicular to the bc plane": 1.53, "along b": 1.91, "at 7° from c": 2.05}, "birefringence_at_long_wavelengths": 0.461, "birefringence_at_589_nm": 0.522, "abbe_number": 23, "onset_of_direct_absorption_at_1_per_μm_eV": 4.32, "onset_above_band_gap_eV": 0.05, "onset_of_direct_absorption_at_10_per_μm_eV": 4.41, "direct_absorption_at_589_nm_per_μm": 0, "efficiency_of_an_ideal_solar_cell_0.5_μm_thick_by_direct_absorption_percent": 0.0}, "ground_state": {"method": "r²SCAN+rVV10", "program": "dft", "energy_above_hull_meV_per_atom": 171, "magnetic_order": "none"}, "notes_on_the_results": {"notes": ["Every transition is moved up by 0.85 eV, which makes the least direct gap 4.27 eV, as in HSE06. That is also its band gap.", "The transition across r²SCAN+rVV10's least direct gap, at Γ, is forbidden or nearly so: its Kane energy 2|p|²/m is under 0.01 eV. The first transition at that point whose mean Kane energy is 1 eV or more lies 0.26 eV higher.", "Some polarisation reaches 1 per μm at 4.30 eV, and at 4.57 eV all of them do, a spread of 0.27 eV. The first polarisation lies at 7° from c and the last nearly perpendicular to the bc plane, 90° apart.", "Up to 11 eV, the mean ε₂, smoothed by 0.1 eV, has 5 peaks, of which the lowest in energy and the most prominent are 2.9 at 4.9 eV, 3.0 at 6.1 eV, 2.7 at 7.4 eV and 2.1 at 10.2 eV."]}, "run_times": {"this_property": ["HSE06 single point with band energies (70 atoms, 12 k-points, bands at 4 k-points): 65 s on 16 vCPUs (Intel Xeon).", "r²SCAN+rVV10 single point with independent-particle optics (70 atoms, 30 k-points, 293 bands, k·p interpolation between the k-points): 79 s on 16 vCPUs (Intel Xeon).", "r²SCAN+rVV10 single point with independent-particle optics (70 atoms, 30 k-points, 1 k-point for the optics, 96 empty bands): 56 s on 16 vCPUs (Intel Xeon).", "Together these used 53 vCPU-minutes."]}}